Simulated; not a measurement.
{"formula": "MgZn2Se3", "space_group": "Cc", "property": "doping limits", "method": {"name": "r²SCAN supercells of the charged native defects, at one k-point, corrected for their size, and set against HSE06's band edges", "program": "VASP 6.6.1, with our DFT code for the band edges and the permittivity, and pydefect 0.10.1 for the correction", "known_error": "Where two crystals' limits differed by 0.75 eV or more, the one with the lower value had reached the higher measured carrier density in 26 of 26 p-type pairs, mostly against three oxides, and 36 of 47 n-type ones, and in wide gaps the limits can be too hopeful by 0.7 eV or more."}, "notes": ["The limits are from vacancies of Mg, Zn and Se; interstitial Mg, Zn and Se; the antisites Se on Mg, Se on Zn, Mg on Se and Zn on Se. Net charges are in brackets, with any spin. With its electrons paired, each is taken at its usual charges, or, if it has none, at growing charges of both signs, up to one that is too great for it, and beyond 4 only as far as its ions' full charges lead. Unpaired electrons are tried where one of those states has a level for them. A listed state needn't be the defect's stable one anywhere in the gap, and at a high charge may include carriers that the host traps beside it. The supercell has 48 atoms, and its images lie 10.8 Å apart. There, at one mean-value k-point, away from Γ, VASP relaxed 95 defect structures with PBEsol, and then, with r²SCAN, each defect's best at each charge that it held. A relaxation stops, often at its first step in the second functional, once it is predicted to gain under 4 meV more in the first or 8 meV in the second, and that gain is counted. One that runs out of steps may have up to 50 meV left. The size correction (after Kumagai and Oba) uses a static permittivity of 8.4 to 8.5 by axis.", "A limit is the Fermi level at which the first of these native defects costs nothing, and says nothing of whether a dopant dissolves or is shallow.", "The remaining notes are on the crystal's structure and ground state.", "The gap in r²SCAN is typically 20 to 30% too narrow, by our tests."], "caution": "Some of these results are doubtful; see the notes after them.", "values": {"host_band_gap_eV": 2.78, "p_type_limit_above_valence_band_eV": -0.15, "n_type_limit_below_conduction_band_eV": -0.12, "growth_for_these_limits": "the best for each doping"}, "structure": {"cell": {"a": 7.051, "b": 12.238, "c": 7.042, "beta": 109.34}, "sites": [["Mg", "4a", 0, 0.0856, 0], ["Zn", "4a", 0.0007, 0.2527, 0.5005], ["Zn", "4a", 0.0019, 0.4172, 0.0005], ["Se", "4a", 0.37, 0.411, 0.1162], ["Se", "4a", 0.3714, 0.2432, 0.629], ["Se", "4a", 0.3861, 0.0824, 0.1296]], "relaxed_in": "r²SCAN", "starting_structure": "a calculated one from the Alexandria database"}, "ground_state": {"method": "r²SCAN", "program": "our DFT code", "energy_above_hull_meV_per_atom": 13, "magnetic_order": "none"}, "notes_on_the_results": {"notes": ["Aligned by the mean electrostatic potential, HSE06's valence-band top lies 0.34 eV below r²SCAN's, and its conduction-band bottom 0.14 eV above r²SCAN's, whose gap is 2.31 eV with the supercell's settings. The chemical potentials are bounded by the crystal's competing phases, calculated in our DFT code with r²SCAN at 0 K. Any lower form of its own formula is ignored. These energies put the crystal 13 meV per atom above its competing phases of other formulas, which is within the functional's error, so it is taken as level with them, which narrows the chemical potentials' range or fixes them.", "p-type limit: −0.15 eV, counted from the valence-band top into the gap, and so inside the band. Only with the Fermi level there would interstitial Mg (2+) and interstitial Zn (2+) cost nothing. In a gap this wide, the error in that edge leaves it open whether p-type doping is hindered. This is with chemical potentials, counted from the elements at 0 K, of −2.91 eV for Mg, −1.67 eV for Zn and −0.03 eV for Se, in equilibrium with solid MgSe from the Materials Project, solid ZnSe from the Materials Project and solid MgSe₂ from the Materials Project.", "In that growth, with the Fermi level at the valence-band top, the formation energies, in the order in which the donors would pin it, are 0.31 eV for interstitial Mg (2+), 0.32 eV for interstitial Zn (2+), 0.63 eV for Se on Mg (2+), 0.77 eV for Se on Zn (2+), 0.83 eV for the Se vacancy (2+), 2.89 eV for Zn on Se (4+), 3.12 eV for Mg on Se (4+), 0.95 eV for Se on Mg (+, spin 1/2), 1.07 eV for Se on Zn (+, spin 1/2), 3.24 eV for Zn on Se (3+, spin 1/2), 3.48 eV for Mg on Se (3+, spin 1/2), 3.18 eV for Zn on Se (2+), 4.05 eV for Mg on Se (2+), 2.61 eV for interstitial Zn (+, spin 1/2), 4.65 eV for Zn on Se (+, spin 1/2) and 5.70 eV for Mg on Se (+, spin 1/2). Where a defect costs more at a greater charge, by these energies it never takes that charge with the Fermi level in the gap. Interstitial Mg (2+) has 4 Se at 2.46 to 2.51 Å.", "n-type limit: −0.12 eV, counted from the conduction-band bottom into the gap, and so inside the band. Only with the Fermi level there would the Mg vacancy (2−) cost nothing. In a gap this wide, the error in that edge leaves it open whether n-type doping is hindered. This is with chemical potentials, counted from the elements at 0 K, of −1.24 eV for Mg, 0.00 eV for Zn and −1.70 eV for Se, in equilibrium with elemental Zn, solid MgSe from the Materials Project and solid ZnSe from the Materials Project.", "In that growth, with the Fermi level at the conduction-band bottom, the formation energies, in the order in which the acceptors would pin it, are 0.23 eV for the Mg vacancy (2−), 0.30 eV for the Zn vacancy (2−), 2.11 eV for the Se vacancy (2−), 4.06 eV for Zn on Se (3−, spin 1/2), 2.73 eV for Zn on Se (2−), 5.51 eV for Zn on Se (4−), 6.58 eV for Mg on Se (4−), 3.62 eV for interstitial Se (2−), 3.62 eV for Se on Mg (2−), 5.47 eV for Mg on Se (3−, spin 1/2), 4.16 eV for Mg on Se (2−), 2.22 eV for the Mg vacancy (−, spin 1/2), 2.23 eV for the Se vacancy (−, spin 1/2), 2.31 eV for the Zn vacancy (−, spin 1/2), 2.57 eV for Zn on Se (−, spin 1/2), 3.80 eV for interstitial Se (−, spin 1/2), 4.07 eV for Mg on Se (−, spin 1/2) and 4.19 eV for Se on Mg (−, spin 1/2). Where a defect costs more at a greater charge, by these energies it never takes that charge with the Fermi level in the gap. For a lower form of interstitial Se (2−) and Se on Mg (4−) there is only a rough estimate from PBEsol, by which each would pin the Fermi level later. Around the Mg vacancy (2−), its 4 nearest Se (at first 2.56 Å away) move about 0.15 Å inwards.", "HSE06 often falls short in a gap this wide. DD-RSH-CAM, a hybrid whose exact exchange follows the crystal's screening in r²SCAN, puts the band edges 3.5 eV apart, by our DFT code and without spin–orbit coupling. With its edges in place of HSE06's, the same defects would give a p-type limit of 0.22 eV and an n-type limit of 0.24 eV. In our tests on four oxides and nitrides, published n-type limits lay within about 0.2 eV of DD-RSH-CAM's, and three p-type ones between the two hybrids'.", "Se on Mg (4+), Se on Mg (3+), Se on Zn (4+) and Se on Zn (3+) are left out, since each doesn't hold that charge here, and takes electrons from the valence band or from distant atoms. Whether a defect holds a charge was tested only in PBEsol or r²SCAN, so a state that is left out might be held with the Fermi level between r²SCAN's band edge and HSE06's. The p-type limit lies beyond r²SCAN's own band edge, so such a state could pin the Fermi level sooner. A hole or an electron in a wide orbital that is made of a band's own states is taken to move with that band's edge from r²SCAN to HSE06. The formation energies above include that change, which is 0.34 eV for the Mg vacancy (−, spin 1/2), 0.34 eV for the Zn vacancy (−, spin 1/2) and 0.14 eV for Zn on Se (3−, spin 1/2)."]}, "run_times": {"this_property": ["Our DFT code, r²SCAN single point (12 atoms, 36 k-points): 13 s on 4 vCPUs (AMD EPYC).", "Our DFT code, HSE06 single point (12 atoms, 36 k-points): 69 s on 16 vCPUs (AMD EPYC).", "Our DFT code, r²SCAN single point with band energies (12 atoms, 4×4×4 k-mesh, bands at 4 k-points): 18 s on 4 vCPUs (AMD EPYC).", "Our DFT code, r²SCAN DFPT Γ-point phonons, permittivity and Born charges with their ground state (12 atoms, 60 k-points, 5×5×5 k-mesh for the density and further k-points of its own for the field's response): 1.8 min on 16 vCPUs (AMD EPYC).", "pydefect, finite-size charge corrections, 129 runs: 2 to 4 s each on 4 vCPUs, summing to 5.9 min.", "Our DFT code, r²SCAN DFPT permittivity and Born charges with their ground state (12 atoms, 60 k-points, 5×5×5 k-mesh for the density and further k-points of its own for the field's response): 1.7 min on 16 vCPUs (Intel Xeon).", "Our DFT code, RPA@r²SCAN dielectric matrix at one q-point with its ground state (12 atoms, 3 k-points, 1,196 empty bands, 150 eV screening cutoff): 59 s on 16 vCPUs (AMD EPYC).", "Our DFT code, DD-RSH-CAM single point (12 atoms, 36 k-points): 2.3 min on 16 vCPUs (Intel Xeon).", "Its runs, timed or not, include those on the perfect crystal, and any on an element, but not those behind its hull of competing phases."]}}